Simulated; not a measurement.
{"material": "amorphous Hf₃₇Ta₃₀Si₂₇Nb₆ oxide", "family": "amorphous high-κ oxides", "design": {"base": "Hf", "second": "Si", "second_percent": 27, "third": "Nb", "third_percent": 6, "fourth": "Ta", "fourth_percent": 30, "nitrogen": 0}, "nominal_atomic_percent": {"Hf": 11.64, "Nb": 1.89, "O": 68.55, "Si": 8.49, "Ta": 9.43}, "method": "One cell of this glass, which learned potentials quenched from the melt and DFT then relaxed. One cell's values scatter about the glass's. Springs kept the hot anions from pairing. So fast a quench leaves more disorder than a real glass has, and the composition may really crystallise or unmix. VASP then calculated the cells in r²SCAN+rVV10 at one k-point, without spin. A cell counts as relaxed if no force is over 0.15 eV/Å. A learned potential proposes how the ions follow a strain or a field, and directions in which it slides are pinned. That can leave one cell's modulus a fifth too high. The moduli are Voigt's averages, an upper bound. Neighbours are counted within 1.32 times the cation's usual distance to its three nearest anions, and their means are over the cations. The mean bond length averages each kind of bond's median. The formation energy is from the elements' crystals and molecules, whose runs had their own cutoff and k-meshes, with no correction. The electrons' responses are plain r²SCAN's. The spectrum is of independent electrons on a finer mesh, with the empty bands raised by HSE06's shift. Tauc's line is fitted where α is 30,000 to 200,000 per cm, and no gap is given where it ends well below the cells' lowest transitions. The index is at 633 nm, from ε∞ in a finite field, with that spectrum's dispersion.", "check_against_measurements": {"summary": "Against measurements on dense films and bulk glasses of oxides and oxynitrides, this method's mean error, and its root-mean-square error in a change, were: density 1% low and 5% (45 cases); Young's modulus 18% low and 21% (29 cases); index 1% high and 3% (34 cases); dielectric constant κ 3% low and 37% (76 cases); Tauc gap 13% low and 23% (31 cases, and 1 with no value). Over amorphous materials of all sorts, they were 1% high and 2% for 50 bond lengths, and 1% high and 13% for 53 coordination numbers. No formation energy or thermal conductivity was compared.", "properties": {"density": {"bar": "met", "least_change_taken_as_resolved": "12%"}, "Young's modulus": {"bar": "missed, with an error in a change of 21% (23% among films), against a bar of 11% and 64% for predicting no change", "least_change_taken_as_resolved": "26%"}, "refractive index": {"bar": "missed, with an error in a change of 4.1% among films, against a bar of 3.5% and 19% for predicting no change", "least_change_taken_as_resolved": "7%"}, "dielectric constant κ": {"bar": "missed, with an error in a change of 37% (45% among films), against a bar of 15% and 90% for predicting no change", "least_change_taken_as_resolved": "57%"}, "Tauc gap": {"bar": "missed, with an error in a change of 23%, against a bar of 9% and 39% for predicting no change", "least_change_taken_as_resolved": "26%"}, "mean bond length": {"bar": "missed, with an error in a change of 2.7% among films, against a bar of 2% and 22% for predicting no change", "least_change_taken_as_resolved": "4%"}, "mean coordination number": {"bar": "missed, with an error in a change of 13% (15% among films), against a bar of 10% and 69% for predicting no change", "least_change_taken_as_resolved": "17%"}}}, "atoms_in_the_cell": {"Hf": 12, "Nb": 2, "O": 70, "Si": 8, "Ta": 10}, "density_g_per_cm3": 6.771, "youngs_modulus_gpa": 104.399, "mean_coordination": 5.344, "mean_bond_length_angstrom": 1.954, "formation_energy_ev_per_atom": -3.219, "static_dielectric_constant": 14.015, "refractive_index": 1.967, "tauc_gap_ev": 4.572, "bulk_modulus_gpa": 89.159, "shear_modulus_gpa": 40.004, "electronic_dielectric_constant": 3.744, "hse06_gap_between_levels_at_gamma_ev": 4.569, "failures": [], "structure_from_the_learned_potential": {"cubic_cell_side_angstrom": 11.053, "positions_angstrom": {"Hf": [[3.175, 6.884, 9.313], [3.586, 2.589, 1.798], [9.491, 2.541, 0.77], [6.054, 10.733, 9.852], [7.785, 7.357, 2.888], [1.896, 10.105, 10.413], [8.45, 3.28, 8.671], [8.226, 10.193, 1.277], [5.095, 5.27, 3.042], [1.567, 1.793, 5.152], [4.233, 7.972, 5.679], [2.148, 5.842, 3.44]], "Nb": [[7.822, 9.326, 5.365], [9.488, 1.135, 5.579]], "O": [[6.115, 8.517, 5.253], [2.416, 8.659, 9.017], [3.155, 8.914, 4.307], [8.656, 7.486, 5.017], [2.091, 5.312, 7.94], [9.005, 4.625, 5.141], [5.612, 1.849, 10.5], [9.472, 10.486, 4.958], [4.312, 7.422, 10.826], [0.086, 1.909, 6.783], [4.433, 0.819, 2.046], [8.192, 2.04, 4.478], [7.736, 8.01, 0.816], [2.028, 1.813, 3.035], [10.072, 9.383, 1.348], [7.217, 6.24, 6.956], [6.469, 3.698, 8.529], [6.713, 6.049, 9.716], [0.906, 5.589, 1.88], [1.45, 5.33, 5.224], [2.289, 7.46, 6.628], [3.626, 2.766, 8.082], [7.038, 5.651, 3.726], [4.573, 6.945, 7.807], [10.85, 10.623, 9.875], [1.122, 10.444, 3.14], [2.128, 0.191, 5.958], [4.053, 10.546, 10.658], [3.028, 3.01, 5.575], [6.352, 0.603, 8.201], [5.935, 3.447, 3.591], [3.257, 4.161, 3.008], [1.485, 8.62, 0.558], [7.784, 9.359, 3.195], [3.775, 9.486, 6.921], [6.031, 8.827, 9.264], [1.097, 7.801, 3.23], [9.705, 2.01, 9.667], [1.065, 2.756, 9.06], [10.796, 3.987, 0.121], [10.809, 1.395, 1.703], [1.96, 0.431, 0.831], [0.137, 8.926, 7.906], [3.442, 6.507, 2.014], [9.0, 7.746, 9.182], [9.595, 6.899, 2.451], [4.066, 6.256, 4.497], [8.064, 2.141, 7.003], [8.655, 3.71, 2.215], [2.977, 2.968, 11.004], [1.726, 0.072, 8.475], [5.414, 2.007, 6.208], [7.121, 0.06, 5.76], [9.185, 4.846, 7.909], [4.419, 4.831, 9.505], [10.86, 6.45, 6.77], [5.796, 7.022, 2.044], [10.765, 6.7, 11.038], [7.804, 3.549, 10.67], [4.115, 9.131, 1.833], [6.18, 10.342, 0.864], [0.843, 9.201, 5.468], [4.929, 4.524, 6.583], [5.175, 4.046, 1.182], [8.239, 1.038, 1.126], [8.38, 9.128, 7.128], [8.089, 10.04, 10.144], [10.749, 1.751, 4.39], [1.921, 5.434, 10.414], [9.7, 0.186, 7.618]], "Si": [[1.584, 9.172, 4.044], [4.592, 10.534, 1.193], [1.114, 0.711, 2.177], [0.544, 5.335, 0.303], [4.248, 3.049, 6.592], [1.398, 6.093, 6.642], [4.403, 7.604, 1.368], [6.682, 1.221, 6.776]], "Ta": [[5.816, 5.516, 7.931], [7.363, 7.78, 10.058], [11.032, 7.816, 1.527], [7.771, 3.74, 3.803], [9.078, 6.017, 6.319], [9.638, 9.518, 8.622], [5.899, 3.611, 10.519], [2.598, 3.759, 9.341], [1.923, 9.6, 7.058], [0.089, 1.169, 8.602]]}}, "structure_relaxed_by_dft": {"cubic_cell_side_angstrom": 11.037, "positions_angstrom": {"Hf": [[3.17, 6.875, 9.297], [3.629, 2.603, 1.823], [9.467, 2.532, 0.759], [6.039, 10.722, 9.85], [7.765, 7.332, 2.891], [1.889, 10.082, 10.392], [8.436, 3.279, 8.664], [8.218, 10.165, 1.286], [5.069, 5.277, 3.048], [1.555, 1.815, 5.145], [4.235, 7.965, 5.68], [2.128, 5.832, 3.443]], "Nb": [[7.823, 9.309, 5.337], [9.484, 1.13, 5.571]], "O": [[6.118, 8.478, 5.224], [2.444, 8.655, 8.996], [3.15, 8.914, 4.315], [8.633, 7.456, 4.979], [2.09, 5.298, 7.933], [8.97, 4.605, 5.133], [5.6, 1.853, 10.516], [9.471, 10.463, 4.938], [4.32, 7.415, 10.808], [0.086, 1.928, 6.768], [4.431, 0.812, 2.068], [8.152, 2.023, 4.486], [7.723, 7.993, 0.827], [2.036, 1.821, 3.026], [10.069, 9.377, 1.354], [7.212, 6.26, 6.941], [6.452, 3.691, 8.519], [6.69, 6.032, 9.706], [0.897, 5.603, 1.861], [1.437, 5.292, 5.225], [2.288, 7.447, 6.616], [3.635, 2.773, 8.07], [7.015, 5.623, 3.718], [4.567, 6.941, 7.783], [10.835, 10.605, 9.869], [1.119, 10.44, 3.138], [2.104, 0.199, 5.935], [4.051, 10.53, 10.645], [3.043, 3.005, 5.552], [6.369, 0.636, 8.218], [5.88, 3.419, 3.557], [3.232, 4.166, 3.01], [1.497, 8.58, 0.542], [7.783, 9.342, 3.2], [3.783, 9.485, 6.911], [6.015, 8.819, 9.242], [1.098, 7.794, 3.229], [9.681, 1.996, 9.648], [1.079, 2.736, 9.057], [10.772, 3.98, 0.105], [10.801, 1.408, 1.687], [1.964, 0.414, 0.825], [0.16, 8.898, 7.922], [3.429, 6.494, 2.017], [8.98, 7.714, 9.158], [9.576, 6.883, 2.442], [4.025, 6.258, 4.501], [8.066, 2.136, 6.995], [8.636, 3.686, 2.214], [2.992, 2.982, 11.016], [1.733, 0.071, 8.455], [5.419, 1.999, 6.189], [7.103, 0.027, 5.778], [9.176, 4.834, 7.889], [4.408, 4.845, 9.485], [10.846, 6.453, 6.764], [5.778, 7.034, 2.066], [10.726, 6.695, 11.008], [7.798, 3.561, 10.654], [4.081, 9.119, 1.837], [6.169, 10.306, 0.874], [0.827, 9.18, 5.469], [4.954, 4.519, 6.552], [5.175, 4.103, 1.179], [8.212, 1.031, 1.086], [8.409, 9.085, 7.101], [8.081, 10.002, 10.134], [10.72, 1.767, 4.365], [1.914, 5.434, 10.394], [9.705, 0.173, 7.589]], "Si": [[1.578, 9.169, 4.046], [4.581, 10.516, 1.204], [1.121, 0.72, 2.17], [0.529, 5.332, 0.288], [4.256, 3.046, 6.576], [1.395, 6.076, 6.637], [4.385, 7.596, 1.37], [6.683, 1.218, 6.774]], "Ta": [[5.815, 5.517, 7.915], [7.343, 7.773, 10.047], [11.022, 7.795, 1.528], [7.73, 3.714, 3.792], [9.066, 6.013, 6.303], [9.626, 9.484, 8.611], [5.888, 3.628, 10.503], [2.6, 3.758, 9.339], [1.924, 9.591, 7.046], [0.089, 1.161, 8.59]]}}, "run_times": ["melt and quench on the learned potential PET-MAD-S 1.6 (with VASP's single points, to correct its pressure), 6 runs (98 to 102 atoms): 6,180 to 7,715 s each on 4 vCPUs (AMD EPYC).", "r²SCAN+rVV10 relaxation in VASP, 6 runs (98 to 102 atoms): 259 to 1,085 s each on 16 vCPUs (AMD EPYC, Intel Xeon).", "r²SCAN response to a field in VASP, 4 runs (98 to 102 atoms): 964 to 2,222 s each on 16 vCPUs (Intel Xeon).", "r²SCAN+rVV10 force constants in VASP, 4 runs (98 to 102 atoms): 602 to 815 s each on 16 vCPUs (AMD EPYC, Intel Xeon).", "r²SCAN+rVV10 elastic constants in VASP, with no result: 1,502 s on 16 vCPUs (AMD EPYC).", "HSE06 levels in VASP, 4 runs (98 to 102 atoms): 124 to 519 s each on 16 vCPUs (AMD EPYC, Intel Xeon).", "r²SCAN optical spectrum in VASP, 4 runs (98 to 102 atoms): 519 to 1,007 s each on 16 vCPUs (AMD EPYC, Intel Xeon).", "r²SCAN+rVV10 elastic constants in VASP, 5 runs (98 to 102 atoms): 941 to 2,187 s each on 16 vCPUs (AMD EPYC, Intel Xeon)."]}